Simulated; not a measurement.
{"formula": "Ta2Be", "space_group": "I4/mcm", "property": "electric field gradients and quadrupole couplings", "method": {"name": "r²SCAN", "program": "dft", "known_error": "In our tests on 74 crystals, 83 quadrupole couplings of various elements lay typically 10% from the measured ones, and within 25% four times in five, though small ones can be far off."}, "notes": ["The gradients are for atoms at rest. Vzz is the tensor's principal value of largest size. A coupling is the size of eQVzz/h, for the isotope's tabulated quadrupole moment Q (Stone, IAEA, INDC(NDS)-0833, 2021).", "Spin–orbit coupling is left out, which can move the gradients at and beside Ta. In our tests it moved some heavy elements' by next to nothing, and Bi's in Bi₂Se₃ by over half."], "caution": "Some of these results are doubtful; see the notes after them.", "structure": {"cell": {"a": 6.012, "c": 4.896}, "sites": [["Ta", "8h", 0.1601, 0.6601, 0], ["Be", "4a", 0, 0, 0.25]], "relaxed_in": "r²SCAN", "starting_structure": "a calculated one from the Materials Project"}, "values": {"sites": {"Ta": {"Vzz_1e21_V_per_m2": 19.5, "asymmetry": 0.32, "isotope": "181Ta", "quadrupole_coupling_size_MHz": 1491, "highest_NQR_line_MHz": 316}, "Be": {"Vzz_1e21_V_per_m2": 0.19, "asymmetry": 0.0, "Vzz_axis": "along c (towards a neighbouring Be)", "isotope": "9Be", "quadrupole_coupling_size_MHz": 0.244, "highest_NQR_line_MHz": 0.122}}}, "ground_state": {"method": "r²SCAN", "program": "dft", "energy_above_hull_meV_per_atom": 0, "magnetic_order": "none"}, "notes_on_the_results": {"notes": ["At Ta, a coarser mesh of k-points may change the gradient by up to a quarter, or by 0.04 × 10²¹ V/m² where it is small."]}, "run_times": {"this_property": ["r²SCAN single point with electric field gradients (6 atoms, 17×17×17 k-mesh): 5 s on 16 vCPUs (AMD EPYC).", "r²SCAN single point with electric field gradients (6 atoms, 13×13×13 k-mesh): 10 s on 4 vCPUs (AMD EPYC).", "Together these used 2.0 vCPU-minutes."]}}